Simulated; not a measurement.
{"series": "Responses to fields and strains: Zn0.67Mg0.33O with 2 X on cation sites and 1 cation vacancy, in a cell of 48 formula units, stress-free", "what_changes": "the element X", "about": "These values are gathered from the members' own records, and the series may have further members that aren't given here. A pair of members is compared in the methods that have both. The methods disagree on it if two put it in opposite orders, each by more than any stated margin, and it's otherwise too close to tell if one is within that margin. Signs are counted likewise. A percentage is null where the mean size is within the margin. Agreement between methods doesn't show that they're right.", "quantities": [{"quantity": "the wurtzite phase's static permittivity along c", "methods_and_checks": ["DFT, for one domain at 0 K, from structures that the learned potential PET-MAD proposed. Each functional has its own relaxations. Against measurements, the static permittivity of stress-free cells in r²SCAN+rVV10 had errors of +12 to +18% (2 values) in ZnO and its alloys."], "members": [{"member": "Al", "r²SCAN+rVV10": 8.45, "r²SCAN": 8.52, "PBEsol": 9.2, "LDA": 8.71, "HSE06": 8.28}, {"member": "Ga", "r²SCAN+rVV10": 8.68, "r²SCAN": 8.73, "PBEsol": 9.37, "LDA": 8.86, "HSE06": 8.44}, {"member": "In", "r²SCAN+rVV10": 9.51, "r²SCAN": 9.86, "PBEsol": 10.57, "LDA": 9.75, "HSE06": 10.24}, {"member": "Sc", "r²SCAN+rVV10": 9.94, "r²SCAN": 10.32, "PBEsol": 11.04, "LDA": 10.11, "HSE06": 10.93}, {"member": "Y", "r²SCAN+rVV10": 9.41, "r²SCAN": 9.53, "PBEsol": 10.23, "LDA": 9.63, "HSE06": 9.33}, {"member": "La", "r²SCAN+rVV10": 9.94, "r²SCAN": 9.92, "PBEsol": 10.57, "LDA": 10.11, "HSE06": 9.5}], "agreement": {"margin": 0.05, "all methods": {"on_each_member's_sign": {"agree": 6, "disagree": 0}, "on_each_pair's_order": {"agree": 13, "disagree": 1, "too_close_to_tell": 1}}, "r²SCAN against r²SCAN+rVV10": {"on_each_member's_sign": {"agree": 6, "disagree": 0}, "on_each_pair's_order": {"agree": 14, "disagree": 0, "too_close_to_tell": 1}, "mean_difference": 0.158, "mean_absolute_difference_as_percent_of_the_mean_size": 1.8, "mean_absolute_difference_in_changes_between_members_as_percent_of_their_mean_size": 26.0}, "PBEsol against r²SCAN+rVV10": {"on_each_member's_sign": {"agree": 6, "disagree": 0}, "on_each_pair's_order": {"agree": 13, "disagree": 0, "too_close_to_tell": 2}, "mean_difference": 0.842, "mean_absolute_difference_as_percent_of_the_mean_size": 9.0, "mean_absolute_difference_in_changes_between_members_as_percent_of_their_mean_size": 31.2}, "LDA against r²SCAN+rVV10": {"on_each_member's_sign": {"agree": 6, "disagree": 0}, "on_each_pair's_order": {"agree": 14, "disagree": 0, "too_close_to_tell": 1}, "mean_difference": 0.207, "mean_absolute_difference_as_percent_of_the_mean_size": 2.2, "mean_absolute_difference_in_changes_between_members_as_percent_of_their_mean_size": 6.2}, "HSE06 against r²SCAN+rVV10": {"on_each_member's_sign": {"agree": 6, "disagree": 0}, "on_each_pair's_order": {"agree": 13, "disagree": 1, "too_close_to_tell": 1}, "mean_difference": 0.132, "mean_absolute_difference_as_percent_of_the_mean_size": 4.7, "mean_absolute_difference_in_changes_between_members_as_percent_of_their_mean_size": 89.6}}}, {"quantity": "the wurtzite phase's e33, in C/m²", "methods_and_checks": ["DFT, for one domain at 0 K, from structures that the learned potential PET-MAD proposed. Each functional has its own relaxations. Against measurements, the constants e of stress-free cells in r²SCAN+rVV10 had errors of +9 to +43% (3 values) in ZnO and its alloys."], "members": [{"member": "Al", "r²SCAN+rVV10": 1.49, "r²SCAN": 1.42, "PBEsol": 1.42, "LDA": 1.5, "HSE06": 1.33}, {"member": "Ga", "r²SCAN+rVV10": 1.52, "r²SCAN": 1.44, "PBEsol": 1.43, "LDA": 1.51, "HSE06": 1.35}, {"member": "In", "r²SCAN+rVV10": 1.79, "r²SCAN": 1.83, "PBEsol": 1.81, "LDA": 1.79, "HSE06": 2.34}, {"member": "Sc", "r²SCAN+rVV10": 1.89, "r²SCAN": 1.93, "PBEsol": 1.9, "LDA": 1.87, "HSE06": 2.46}, {"member": "Y", "r²SCAN+rVV10": 1.69, "r²SCAN": 1.61, "PBEsol": 1.61, "LDA": 1.68, "HSE06": 1.54}, {"member": "La", "r²SCAN+rVV10": 1.64, "r²SCAN": 1.55, "PBEsol": 1.56, "LDA": 1.66, "HSE06": 1.45}], "agreement": {"margin": 0.015, "all methods": {"on_each_member's_sign": {"agree": 6, "disagree": 0}, "on_each_pair's_order": {"agree": 14, "disagree": 0, "too_close_to_tell": 1}}, "r²SCAN against r²SCAN+rVV10": {"on_each_member's_sign": {"agree": 6, "disagree": 0}, "on_each_pair's_order": {"agree": 15, "disagree": 0}, "mean_difference": -0.04, "mean_absolute_difference_as_percent_of_the_mean_size": 4.0, "mean_absolute_difference_in_changes_between_members_as_percent_of_their_mean_size": 35.7}, "PBEsol against r²SCAN+rVV10": {"on_each_member's_sign": {"agree": 6, "disagree": 0}, "on_each_pair's_order": {"agree": 14, "disagree": 0, "too_close_to_tell": 1}, "mean_difference": -0.0483, "mean_absolute_difference_as_percent_of_the_mean_size": 3.5, "mean_absolute_difference_in_changes_between_members_as_percent_of_their_mean_size": 29.0}, "LDA against r²SCAN+rVV10": {"on_each_member's_sign": {"agree": 6, "disagree": 0}, "on_each_pair's_order": {"agree": 14, "disagree": 0, "too_close_to_tell": 1}, "mean_difference": -0.00167, "mean_absolute_difference_as_percent_of_the_mean_size": 0.7, "mean_absolute_difference_in_changes_between_members_as_percent_of_their_mean_size": 9.4}, "HSE06 against r²SCAN+rVV10": {"on_each_member's_sign": {"agree": 6, "disagree": 0}, "on_each_pair's_order": {"agree": 15, "disagree": 0}, "mean_difference": 0.075, "mean_absolute_difference_as_percent_of_the_mean_size": 17.9, "mean_absolute_difference_in_changes_between_members_as_percent_of_their_mean_size": 208.7}}}, {"quantity": "the wurtzite phase's d33 with its plane clamped, in pm/V", "methods_and_checks": ["DFT, for one domain at 0 K, from structures that the learned potential PET-MAD proposed. Each functional has its own relaxations. Against measurements, the constants d of stress-free cells in r²SCAN+rVV10 had errors of +71 to +122% (2 values) in ZnO and its alloys."], "members": [{"member": "Al", "r²SCAN+rVV10": 8.19, "r²SCAN": 7.74, "PBEsol": 8.08, "LDA": 7.93, "HSE06": 7.19}, {"member": "Ga", "r²SCAN+rVV10": 8.5, "r²SCAN": 7.99, "PBEsol": 8.25, "LDA": 8.1, "HSE06": 7.39}, {"member": "In", "r²SCAN+rVV10": 11.3, "r²SCAN": 11.73, "PBEsol": 12.03, "LDA": 10.74, "HSE06": 20.07}, {"member": "Sc", "r²SCAN+rVV10": 12.15, "r²SCAN": 12.57, "PBEsol": 12.75, "LDA": 11.38, "HSE06": 20.5}, {"member": "Y", "r²SCAN+rVV10": 10.36, "r²SCAN": 9.79, "PBEsol": 10.19, "LDA": 9.83, "HSE06": 9.28}, {"member": "La", "r²SCAN+rVV10": 9.9, "r²SCAN": 9.27, "PBEsol": 9.74, "LDA": 9.69, "HSE06": 8.56}], "agreement": {"margin": 0.05, "all methods": {"on_each_member's_sign": {"agree": 6, "disagree": 0}, "on_each_pair's_order": {"agree": 15, "disagree": 0}}, "r²SCAN against r²SCAN+rVV10": {"on_each_member's_sign": {"agree": 6, "disagree": 0}, "on_each_pair's_order": {"agree": 15, "disagree": 0}, "mean_difference": -0.218, "mean_absolute_difference_as_percent_of_the_mean_size": 5.0, "mean_absolute_difference_in_changes_between_members_as_percent_of_their_mean_size": 29.1}, "PBEsol against r²SCAN+rVV10": {"on_each_member's_sign": {"agree": 6, "disagree": 0}, "on_each_pair's_order": {"agree": 15, "disagree": 0}, "mean_difference": 0.107, "mean_absolute_difference_as_percent_of_the_mean_size": 3.3, "mean_absolute_difference_in_changes_between_members_as_percent_of_their_mean_size": 25.3}, "LDA against r²SCAN+rVV10": {"on_each_member's_sign": {"agree": 6, "disagree": 0}, "on_each_pair's_order": {"agree": 15, "disagree": 0}, "mean_difference": -0.455, "mean_absolute_difference_as_percent_of_the_mean_size": 4.5, "mean_absolute_difference_in_changes_between_members_as_percent_of_their_mean_size": 13.4}, "HSE06 against r²SCAN+rVV10": {"on_each_member's_sign": {"agree": 6, "disagree": 0}, "on_each_pair's_order": {"agree": 15, "disagree": 0}, "mean_difference": 2.1, "mean_absolute_difference_as_percent_of_the_mean_size": 35.8, "mean_absolute_difference_in_changes_between_members_as_percent_of_their_mean_size": 275.7}}}, {"quantity": "the wurtzite phase's thickness coupling kt², in %", "methods_and_checks": ["DFT, for one domain at 0 K, from structures that the learned potential PET-MAD proposed. Each functional has its own relaxations. This quantity wasn't checked against measurements in ZnO."], "members": [{"member": "Al", "r²SCAN+rVV10": 14.0, "r²SCAN": 12.7, "PBEsol": 12.3, "LDA": 13.4, "HSE06": 11.5}, {"member": "Ga", "r²SCAN+rVV10": 14.4, "r²SCAN": 13.0, "PBEsol": 12.4, "LDA": 13.5, "HSE06": 11.8}, {"member": "In", "r²SCAN+rVV10": 19.4, "r²SCAN": 19.7, "PBEsol": 18.9, "LDA": 18.2, "HSE06": 34.2}, {"member": "Sc", "r²SCAN+rVV10": 20.7, "r²SCAN": 21.0, "PBEsol": 19.9, "LDA": 19.2, "HSE06": 34.3}, {"member": "Y", "r²SCAN+rVV10": 17.3, "r²SCAN": 15.8, "PBEsol": 15.3, "LDA": 16.3, "HSE06": 14.8}, {"member": "La", "r²SCAN+rVV10": 15.5, "r²SCAN": 14.1, "PBEsol": 13.9, "LDA": 15.2, "HSE06": 12.9}], "agreement": {"margin": 0.15, "all methods": {"on_each_member's_sign": {"agree": 6, "disagree": 0}, "on_each_pair's_order": {"agree": 13, "disagree": 0, "too_close_to_tell": 2}}, "r²SCAN against r²SCAN+rVV10": {"on_each_member's_sign": {"agree": 6, "disagree": 0}, "on_each_pair's_order": {"agree": 15, "disagree": 0}, "mean_difference": -0.833, "mean_absolute_difference_as_percent_of_the_mean_size": 6.1, "mean_absolute_difference_in_changes_between_members_as_percent_of_their_mean_size": 28.2}, "PBEsol against r²SCAN+rVV10": {"on_each_member's_sign": {"agree": 6, "disagree": 0}, "on_each_pair's_order": {"agree": 14, "disagree": 0, "too_close_to_tell": 1}, "mean_difference": -1.43, "mean_absolute_difference_as_percent_of_the_mean_size": 8.5, "mean_absolute_difference_in_changes_between_members_as_percent_of_their_mean_size": 22.3}, "LDA against r²SCAN+rVV10": {"on_each_member's_sign": {"agree": 6, "disagree": 0}, "on_each_pair's_order": {"agree": 14, "disagree": 0, "too_close_to_tell": 1}, "mean_difference": -0.917, "mean_absolute_difference_as_percent_of_the_mean_size": 5.4, "mean_absolute_difference_in_changes_between_members_as_percent_of_their_mean_size": 15.7}, "HSE06 against r²SCAN+rVV10": {"on_each_member's_sign": {"agree": 6, "disagree": 0}, "on_each_pair's_order": {"agree": 14, "disagree": 0, "too_close_to_tell": 1}, "mean_difference": 3.03, "mean_absolute_difference_as_percent_of_the_mean_size": 38.1, "mean_absolute_difference_in_changes_between_members_as_percent_of_their_mean_size": 269.6}}}, {"quantity": "the wurtzite phase's C33, in GPa", "methods_and_checks": ["DFT, for one domain at 0 K, from structures that the learned potential PET-MAD proposed. Each functional has its own relaxations. Against measurements, the stiffness of stress-free cells in r²SCAN+rVV10 had errors of −19 to +14% (5 values) in ZnO and its alloys."], "members": [{"member": "Al", "r²SCAN+rVV10": 182.0, "r²SCAN": 183.0, "PBEsol": 176.0, "LDA": 189.0, "HSE06": 185.0}, {"member": "Ga", "r²SCAN+rVV10": 179.0, "r²SCAN": 180.0, "PBEsol": 173.0, "LDA": 187.0, "HSE06": 183.0}, {"member": "In", "r²SCAN+rVV10": 159.0, "r²SCAN": 156.0, "PBEsol": 151.0, "LDA": 167.0, "HSE06": 117.0}, {"member": "Sc", "r²SCAN+rVV10": 156.0, "r²SCAN": 154.0, "PBEsol": 149.0, "LDA": 165.0, "HSE06": 120.0}, {"member": "Y", "r²SCAN+rVV10": 163.0, "r²SCAN": 165.0, "PBEsol": 158.0, "LDA": 171.0, "HSE06": 166.0}, {"member": "La", "r²SCAN+rVV10": 165.0, "r²SCAN": 167.0, "PBEsol": 160.0, "LDA": 172.0, "HSE06": 170.0}], "agreement": {"margin": 1.5, "all methods": {"on_each_member's_sign": {"agree": 6, "disagree": 0}, "on_each_pair's_order": {"agree": 13, "disagree": 1, "too_close_to_tell": 1}}, "r²SCAN against r²SCAN+rVV10": {"on_each_member's_sign": {"agree": 6, "disagree": 0}, "on_each_pair's_order": {"agree": 15, "disagree": 0}, "mean_difference": 0.167, "mean_absolute_difference_as_percent_of_the_mean_size": 1.1, "mean_absolute_difference_in_changes_between_members_as_percent_of_their_mean_size": 19.3}, "PBEsol against r²SCAN+rVV10": {"on_each_member's_sign": {"agree": 6, "disagree": 0}, "on_each_pair's_order": {"agree": 15, "disagree": 0}, "mean_difference": -6.17, "mean_absolute_difference_as_percent_of_the_mean_size": 3.7, "mean_absolute_difference_in_changes_between_members_as_percent_of_their_mean_size": 10.9}, "LDA against r²SCAN+rVV10": {"on_each_member's_sign": {"agree": 6, "disagree": 0}, "on_each_pair's_order": {"agree": 14, "disagree": 0, "too_close_to_tell": 1}, "mean_difference": 7.83, "mean_absolute_difference_as_percent_of_the_mean_size": 4.7, "mean_absolute_difference_in_changes_between_members_as_percent_of_their_mean_size": 6.8}, "HSE06 against r²SCAN+rVV10": {"on_each_member's_sign": {"agree": 6, "disagree": 0}, "on_each_pair's_order": {"agree": 14, "disagree": 1}, "mean_difference": -10.5, "mean_absolute_difference_as_percent_of_the_mean_size": 9.3, "mean_absolute_difference_in_changes_between_members_as_percent_of_their_mean_size": 184.9}}}]}